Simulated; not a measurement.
{"formula": "Y2MnRuSi2", "space_group": "P-4m2", "property": "magnetocrystalline anisotropy and orbital moments", "method": {"name": "r²SCAN with spin–orbit coupling, in the projected form, by second variation, summed by tetrahedra", "program": "dft", "known_error": "On 20 ferromagnetic metals in our tests, given their measured structures and orders, it had the measured easy direction for 16 and the anisotropy constant within a factor of two for 10, but another order can reverse its sign. r²SCAN has no unique form for spins that can tilt. On 60 random magnets with small cells, in the DFT code but with smearing, older PAW data and coarser k-meshes, the spin–orbit part in its multicollinear form, which we trust less, differed from the projected form's by a median of 21%, and had the other sign for 6. In the projected form, second variation came within 10% of self-consistent runs for 56 of the 58 of those that had both."}, "notes": ["The anisotropy field is 2K/M, the magnetic hardness is √(K/μ₀M²), and the bound on the energy product is for a coercivity as large as that field.", "The anisotropy is for 0 K, and includes the dipolar energy. We haven't tested the orbital moments against measurements.", "The remaining notes are on the crystal's structure and ground state.", "r²SCAN can give a metal moments that are too large, or that the real one lacks, and can choose the wrong order."], "structure": {"cell": {"a": 3.99, "c": 7.138}, "sites": [["Y", "2g", 0, 0.5, 0.3344], ["Mn", "1a", 0, 0, 0], ["Ru", "1b", 0.5, 0.5, 0], ["Si", "2g", 0, 0.5, 0.7944]], "relaxed_in": "r²SCAN", "starting_structure": "a calculated one from the Open Quantum Materials Database"}, "values": {"anisotropy_constant_MJ_per_m3": 1.34, "anisotropy_energy_meV_per_magnetic_atom": 0.95, "easy_axis": "c", "direction_is_clear_of_the_k_point_error": true, "anisotropy_field_T": 10, "magnetic_hardness_parameter": 3.95, "bound_on_the_energy_product_kJ_per_m3": 21, "spin_magnetisation_T": 0.33, "orbital_moments_μB": {"spins along c": {"Mn": 0.022, "Ru": 0.022}, "spins along a": {"Mn": 0.02, "Ru": -0.002}}}, "ground_state": {"method": "r²SCAN", "program": "dft", "energy_above_hull_meV_per_atom": 7, "magnetic_order": "ferromagnetic"}, "notes_on_the_results": {"notes": ["Spin–orbit coupling is added to the collinear state by second variation. In r²SCAN the spin moments within atomic spheres are Mn 3.26, Ru −0.04, Si −0.06 μB.", "The easy axis is c. Spins at right angles to it, along a, cost 0.95 meV per magnetic atom more, so K = 1.34 MJ/m³, to within about 0.05 from the k-points and how they are summed.", "In meV per magnetic atom, the energy along a less that along c is made of +0.97 from spin–orbit coupling in second variation with smearing, +0.00 from removing the smearing and −0.03 from the dipolar fields between the atoms (without a sample's shape). Half the change in each element's spin–orbit energy is Y +0.09, Mn +0.27, Ru +0.61, Si +0.00. That splits what two elements cause together equally between them, and would add up to the first part if second order were exact.", "Orbital moments are means over a site's atoms, projected on orthogonalised (Löwdin) atomic orbitals, in second variation, and positive where parallel to the atom's spin.", "The dipolar part is summed over the spin density of the run without spin–orbit coupling. It leaves out each atom's field on itself, taking an atom to be all the points that lie nearest to it. With touching spheres as the atoms, it would be −0.02 meV per magnetic atom, in place of −0.03.", "In its projected form, r²SCAN sees the spin density only along the direction that is being tested, so a tilt of the spins away from that direction has no exchange field.", "The finest k-mesh has 11,664 points. The directions' energies are summed on it by tetrahedra, which have no smearing but converge more slowly with the k-mesh. The density, the spin and orbital moments and the elements' shares have a Gaussian smearing of 0.1 eV. The PAW data and the cutoff, of 528 eV, are the defaults of the DFT code."]}, "run_times": {"this_property": ["r²SCAN single point (6 atoms, 432 k-points, spin-polarised): 15 s on 4 vCPUs (Intel Xeon).", "NumPy and SciPy, dipolar sum over the spin density: 2 s on 4 vCPUs (Intel Xeon).", "r²SCAN single point with force-theorem magnetic anisotropy, continued from the converged state, 2 runs (6 atoms, 432 k-points, spin-polarised): 1.7 min (3,456-point k-mesh for the non-self-consistent bands) and 3.6 min (11,664-point k-mesh for the non-self-consistent bands) on 4 vCPUs (Intel Xeon).", "Together these used 22 vCPU-minutes."]}}